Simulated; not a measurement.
{"formula": "AmClF", "space_group": "P4/nmm", "property": "Bader charges", "method": {"name": "r²SCAN, with Bader's analysis of the density", "program": "our DFT code", "known_error": "In our tests on over 100 crystals, our DFT code's and VASP's mean charges of an element differed by 0.01 e in the median, and by about 0.3 e at most, in perchlorates, where our DFT code's match a calculation with all the electrons."}, "notes": ["A Bader charge is not an oxidation state: in a salt it's usually smaller, and in an alloy it also counts how the atoms share the space.", "Our own script averages the atoms' charges, and gives any maximum of the density on a bond between two like atoms of a non-metal or metalloid to those atoms.", "The values leave out spin–orbit coupling.", "The remaining notes are on the crystal's structure and ground state.", "Nearly all the compounds of Am from which the hull is built are copies of like elements' compounds, so a missing competing phase is likelier than usual.", "In our tests against measurement, r²SCAN bound trivalent americium too weakly, by about 0.8 eV for each Am atom, and tetravalent by 0.4. So it can make americium divalent where it really isn't.", "r²SCAN puts the filled 5f levels of americium too high and the empty ones too low, so the real gap may be much wider than r²SCAN's, as it was by 1.5 to 2 eV in our tests of three dioxides.", "With spin–orbit coupling a gap in r²SCAN is usually too narrow, so it needn't be nearer the real one than the gap without.", "r²SCAN can choose the wrong magnetic order, or give one to a crystal that really has none."], "values": {"mean_charges_e": {"Am": 1.63, "Cl": -0.8, "F": -0.83}, "mean_basin_volumes_Å3": {"Am": 20.8, "Cl": 25.9, "F": 12.3}}, "structure": {"origin_choice": 2, "cell": {"a": 4.1, "c": 7.016}, "sites": [["Am", "2c", 0.25, 0.25, 0.2119], ["Cl", "2c", 0.25, 0.25, 0.6457], ["F", "2a", 0.75, 0.25, 0]], "relaxed_in": "r²SCAN", "starting_structure": "a guess, made by putting other elements into another crystal's structure, with its cell estimated from like compounds, by learned potentials and a fit to DFT's volumes"}, "ground_state": {"method": "r²SCAN", "program": "our DFT code", "energy_above_hull_meV_per_atom": 0, "magnetic_order": "antiferromagnetic"}, "run_times": {"this_property": ["Our DFT code, r²SCAN single point with Bader charges (12 atoms, 192 k-points, spin-polarised): 32 s on 16 vCPUs (Intel Xeon)."]}}